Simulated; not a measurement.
{"formula": "Co", "space_group": "P6_3/mmc", "property": "sound speeds, the Debye temperature, and rough estimates of the thermal conductivity", "method": {"name": "Christoffel's equation for sound, starting from the crystal as relaxed in LDA", "program": "dft", "run_in": "LDA", "by_quantity": ["Debye temperature, longitudinal speed of sound, transverse speed of sound: LDA, from the elastic constants"], "in_general": "The elastic constants, from strained cells in the ground state's own method, give the speeds and the Debye temperature. Cahill's model gives the conductivity of a glass, and Slack's formula a rough one for the crystal, with no scattering calculated and the anharmonicity guessed from Poisson's ratio. In our test on 51 measured crystals, with r²SCAN's elastic constants, Slack's was typically off by a factor of 2.6, either way. The ground state's own program gives the stresses. Our own scripts fit the elastic constants to them, and apply the published formulas."}, "values": {"longitudinal_sound_speed_of_a_polycrystal_in_km/s": 6.81, "shear_sound_speed_of_a_polycrystal_in_km/s": 3.7, "Debye_mean_of_the_sound_speeds_in_km/s": 4.12, "highest_sound_speed_in_any_direction_in_km/s": 7.27, "lowest_sound_speed_in_any_direction_in_km/s": 3.51, "acoustic_impedance_of_a_polycrystal_in_MRayl": 66.6, "Debye_temperature_from_the_elastic_constants_in_K": 569, "least_lattice_thermal_conductivity_at_300_K_by_Cahill's_model_in_W/(m_K)": 1.35, "lattice_thermal_conductivity_at_300_K_by_Slack's_formula_in_W/(m_K)": null}, "structure": {"cell": {"a": 2.429, "c": 3.919}, "sites": [["Co", "2c", "1/3", "2/3", 0.25]], "relaxed_in": "LDA", "starting_structure": "a measured one from the Crystallography Open Database"}, "notes_on_the_results": {"notes": ["Sound, from the elastic constants by the DFT code's LDA: in a polycrystal 6.81 km/s lengthwise and 3.70 in shear, from a bulk modulus of 275 GPa, a shear modulus of 134 GPa and a density of 9.77 g/cm³. Its acoustic impedance is 66.6 MRayl.", "The three waves' speeds in km/s are 6.89, 3.60 and 3.51 along a; 7.27, 3.51 and 3.51 along c. Over all directions they range from 3.51 to 7.27.", "Debye temperature: 569 K, from a mean speed of 4.12 km/s, which is over the single crystal's directions and weights the slowest waves most.", "Cahill's model gives 1.35 W/(m K) at 300 K for the conductivity that its lattice would have as a glass, which is roughly the least that it could have.", "In LDA it is a metal, whose electrons carry and scatter heat, so Slack's estimate is left out."]}, "run_times": {"this_calculation": ["LDA relaxation in a fixed cell for the elastic constants, 5 runs (2 atoms, 22,869 k-points, spin-polarised): from 5 s (1 step) to 2.0 min (5 steps) on 16 vCPUs, summing to 3.4 min."]}}